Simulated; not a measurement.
{"reaction": "[Sb(OH)₃] + C₂H₂O₄ ⇌ [Sb(C₂O₄)(OH)(H₂O)] + H₂O", "what": "Exchange of hydroxide, oxide or water for C₂H₂O₄, to give Sb(III) with 1 × oxalate, at a net charge of 0", "ligand": {"name": "oxalate", "as_a_neutral_molecule": "C₂H₂O₄", "SMILES_without_its_movable_protons,_and_with_its_donors_numbered": "[O-:1]C(=[O:2])C([O-:3])=[O:4]"}, "about": "An equilibrium in water at 25 °C and infinite dilution, of the sort that decides what wet etches, cleans and polishes dissolve and keep in solution. A complex here has one central atom, and is given in its lowest form found, with whatever number of bound waters that has. Ions and ligands are crossed to fill series, so many of these species would really precipitate, polymerise or react further, or form too slowly to be seen, and none of that is considered.", "series": ["Exchange of hydroxide, oxide or water for C₂H₂O₄, to give M(III) with 1 × oxalate, at a net charge of 0", "Exchange of hydroxide, oxide or water for L, with a charge of 0, to give Sb(III) with 1 × L, at a net charge of 0", "Exchange of hydroxide, oxide or water for C₂H₂O₄, to give Sb(III) with n × oxalate, at a net charge of 0", "Exchange of hydroxide, oxide or water for C₂H₂O₄, to give Sb(III) with 1 × oxalate, at a net charge of q"], "method": {"solvent": "There are two models of the water, both inside a continuum. The fuller one gives each solute 12 explicit outer waters, beyond any that are bound to its centre. The other has no outer waters. The continuum has no hydrogen bonds, and hydrates small or highly charged ions too weakly, so without outer waters a reaction that neutralises charge is often too favourable by many powers of ten.", "structures": "The learned potential OrbMol-v2, with a cheap continuum and corrections from DFT, searched the number of bound waters, the donors, the protons' places, the shape and the conformation. The lowest forms were then relaxed in B3LYP-D4 by PySCF, in C-PCM water with SMD's radii, with def2-SVP on H to F, def2-TZVP on heavier atoms (less the main groups' f functions), and diffuse functions on N, chalcogens and halogens. They were ranked by their free energy in ωB97M-V, the main method, less 8 kJ/mol for each bound water, which is our estimate of its gain from outer waters. The lowest was given outer waters, as were any close second and any likely form with one or two more bound waters, which may last only among outer ones. The lowest of those was then taken, by that method and the potential's vibrations, or by DFT's own where those were in doubt. It's used in every method. The model with no outer waters uses the form from which that cluster was begun, which needn't be its own lowest. Except under its clusters, a species is described below as it is with no outer waters.", "outer_waters": "The learned potential searched about 250 arrangements of the outer waters on that form, and B3LYP-D4 relaxed the whole of the likeliest cluster in which the solute keeps its protons and ligands. Its vibrations are from one-sided differences of DFT's forces, less the potential's estimate of their anharmonic error. A solute X has the chemical potential of X(H₂O)₁₂, less that of (H₂O)₁₂ at a twelfth of the liquid's concentration. One minimum so stands for the liquid's many arrangements. Bound waters may come off as it relaxes, which leaves more than 12 outer ones, and those further ones are subtracted at water's own chemical potential. The solute's conformation isn't searched again among the waters, so it may keep an inner hydrogen bond that they would really open. A free ligand, or an ion with only water's ligands, usually has the mean of two or three independent searches. Any CCSD(T) value with outer waters is ωB97M-V's, plus what CCSD(T) changes in the reaction without them, in which each proton is for this counted as H₃O⁺ less H₂O. There is none if a species has another form among the waters.", "free_energies": "All methods share the terms for nuclear motion: a rigid rotor with B3LYP-D4's unscaled harmonic vibrations, from differences of its forces, with Grimme's free-rotor entropy for modes under about 100 cm⁻¹. Small imaginary wavenumbers, which waters' nearly free turns often give, count as real. The terms include the spin's multiplicity and the symmetry number, which for a complex and its clusters is that of its donors on the nearest ideal polyhedron, halved if it's chiral and its ligand isn't. A linear complex has the whole molecule's, if that is larger. Other forms, conformers and orbital degeneracy aren't counted. Solutes are at 1 mol/L, and water is the pure liquid.", "energies": "Final energies are single points by PySCF, in the def2-TZVPD basis with density fitting, in SMD's continuum of water at 25 °C, with SMD18's radii for Br and I and at least 2 Å for each metal. Elements past Kr have def2's scalar-relativistic core potentials, and there is no other relativity, no spin–orbit coupling and no counterpoise correction. The second continuum is C-PCM, with 1.2 times the van der Waals radii (1.32 Å for H, and at least 2.4 Å for metals) and no surface tensions. The values in a vacuum are on the same structures. There most ions with two or more negative charges don't bind their last electrons, which only the basis holds in. CCSD(T) is a composite estimate of its basis limit in a vacuum, with ωB97M-V's solvation energy added: Hartree–Fock in quadruple zeta, MP2's correlation extrapolated from triple and quadruple zeta (both by PySCF), and Psi4's DLPNO-CCSD(T) less its local MP2 in triple zeta, with its normal cut-offs, but for a tight one on pairs and looser ones on triples. The bases are jun-cc-pV(n+d)Z for H, B to F and Al to Cl, cc-pwCVnZ for the d block, and aug-cc-pwCVnZ less its highest diffuse shell for the heavier p block, with core potentials from Cu on. The d block's outer cores and the heavier p block's d shells are correlated, and other cores are frozen. On 14 small reactions of ours, the local approximation was 0.014 eV (0.6% of their mean size) from canonical CCSD(T) on average, and at most 0.04 eV (3%), and bound every complex a little too weakly.", "water": "With outer waters, a water molecule's chemical potential is the step from (H₂O)₁₂ to (H₂O)₁₃, by the means of about 16 searches of each. Without them, it's that of one molecule in the continuum, at 55.34 mol/L.", "properties": "Charges, spins and Wiberg's bond orders are of ωB97M-V's orbitals in SMD, in intrinsic atomic orbitals that are built on the free atoms' Hartree–Fock orbitals. The frontier levels are that calculation's too, where the lowest empty one is often a diffuse state, and the dipole is about the centre of mass.", "tests": "Of 464 species that were searched again with twice the starts, 13 came out over 14 kJ/mol lower with outer waters, which is 2.5 powers of ten in a constant, and 13 as much higher. The largest fall was 25 kJ/mol. Of 925 searches of outer waters on ions that had several, 1 ended over 25 kJ/mol above their middle one, or the lower of two. Such a stray is left out, but wouldn't be noticed in a complex with a ligand, which nearly always has only one. In 189 reactions with no outer waters, ωB97M-V/def2-QZVPPD was 2.9 kJ/mol from the main method on average (4.2% of their free energies' mean size). In 189 reactions with no outer waters, ωB97M-V by Psi4 was 0.9 kJ/mol from the main method on average (1.3% of their free energies' mean size).", "runs": "The runs below include those on rival forms, whose warnings needn't apply to the forms that are used."}, "results": [{"model": "with 12 outer waters", "equation": "[Sb(OH)₃] + C₂H₂O₄ ⇌ [Sb(C₂O₄)(OH)(H₂O)] + H₂O", "known_error": "We found too few measured constants of this sort to check it. As a rough guide, this is the check of our binding constants. Against 553 binding constants that were measured, or follow from measured constants, ωB97M-V's values with 12 outer waters were 2.5 powers of ten off on average (50% of their mean size), with a mean error of +1.8.", "scatter": "Independent searches of one solute's outer waters scatter by about 6 kJ/mol, which here is a standard deviation of about 1.4 in the value.", "log₁₀ K of exchange": {"ωB97M-V": 6.9, "PBE0-D3(BJ)": 5.6, "r²SCAN-D4": 5.5, "CCSD(T)": 6.3}, "agreement": "The 4 methods agree in sign, and span 1.4, or 20% of ωB97M-V's value. They share the structures and the model of the water, whose errors aren't in that spread."}, {"model": "with no outer waters", "equation": "[Sb(OH)₃] + C₂H₂O₄ ⇌ [Sb(C₂O₄)(OH)(H₂O)] + H₂O", "known_error": "We found too few measured constants of this sort to check it. As a rough guide, this is the check of our binding constants. Against 553 binding constants that were measured, or follow from measured constants, ωB97M-V's values with no outer waters were 9.3 powers of ten off on average (185% of their mean size), with a mean error of +9.3.", "log₁₀ K of exchange": {"ωB97M-V": 5.3, "PBE0-D3(BJ)": 5.3, "r²SCAN-D4": 5.1, "LC-ωPBE-D3(BJ)": 5.3, "CCSD(T)": 4.6}, "agreement": "The 5 methods agree in sign, and span 0.7, or 13% of ωB97M-V's value. They share the structures and the model of the water, whose errors aren't in that spread.", "in_another_continuum": {"ωB97M-V in C-PCM": 3.7}}], "free_energy's_parts_kJ_per_mol": {"ωB97M-V energy in a vacuum": 19.8, "ωB97M-V SMD solvation": -66.8, "B3LYP-D4 nuclear motion, with spin and symmetry": 16.9, "total with no outer waters": -30.0, "ωB97M-V change to the model with outer waters": -9.4, "total with 12 outer waters": -39.4}, "species": [{"species": "[Sb(OH)₃]", "spin": "singlet", "coordination_number": 3, "shape": "trigonal pyramidal", "bonds_to_the_centre": [{"donor": "OH", "B3LYP-D4_lengths_Å": [2.009, 2.013, 2.023], "ωB97M-V_bond_orders": [0.71, 0.71, 0.69]}], "ωB97M-V_charges_e": {"Sb": 1.64, "OH, on average": -0.55}, "most_positive_proton": {"on": "O", "ωB97M-V_charge_e": 0.399, "B3LYP-D4_bond_length_Å": 0.972}, "ωB97M-V_levels_eV": {"highest filled": -9.893, "lowest empty": 0.822}, "ωB97M-V_dipole_D": 8.41, "ωB97M-V_SMD_solvation_energy_kJ_per_mol": -112.7, "CCSD_T1_diagnostic": 0.017, "B3LYP-D4_zero_point_energy_kJ_per_mol": 98.9, "B3LYP-D4_symmetric_stretch_of_the_bonds_to_the_centre_cm⁻¹": 568, "symmetry_number": 3, "searched": {"relaxations by the learned potential": 264, "constitutions ranked by DFT": 8, "forms that DFT began to relax": 7}, "other_forms": [{"form": "[Sb(OH)₃(H₂O)]", "spin": "singlet", "shape": "seesaw", "donors": {"OH": 3, "H₂O": 1}, "free_energy_above_it_with_no_outer_waters_kJ_per_mol": {"ωB97M-V": 10.8, "PBE0-D3(BJ)": 11.5, "r²SCAN-D4": 9.5, "LC-ωPBE-D3(BJ)": 12.9}}], "forms_compared_with_outer_waters": {"about": "Each is from its own search, and as DFT left it. Their free energies are by ωB97M-V and the learned potential's vibrations, and are unsure by about 10 kJ/mol. ", "forms": [{"form": "[Sb(OH)₃]", "spin": "singlet", "shape": "trigonal pyramidal", "donors": {"OH": 3}, "free_energy_kJ_per_mol": 0}, {"form": "[Sb(OH)₃(H₂O)]", "spin": "singlet", "shape": "seesaw", "donors": {"OH": 3, "H₂O": 1}, "free_energy_kJ_per_mol": 4}]}, "its_clusters_with_outer_waters": [{"hydrogen_bonds_given_to_the_outer_waters": 3, "hydrogen_bonds_taken_from_them": 4, "ωB97M-V_charge_on_them_e": -0.1, "B3LYP-D4_bonds_to_the_centre_Å": {"OH": [2.003, 2.014, 2.031]}, "ωB97M-V_chemical_potential_less_that_with_no_outer_waters_kJ_per_mol": 12.0}, {"hydrogen_bonds_given_to_the_outer_waters": 3, "hydrogen_bonds_taken_from_them": 4, "ωB97M-V_charge_on_them_e": -0.09, "B3LYP-D4_bonds_to_the_centre_Å": {"OH": [2.003, 2.004, 2.029]}, "ωB97M-V_chemical_potential_less_that_with_no_outer_waters_kJ_per_mol": 17.4}]}, {"species": "C₂H₂O₄", "spin": "singlet", "the_ligands'_movable_protons_are_on": {"carboxyl O": 2}, "most_positive_proton": {"on": "O", "ωB97M-V_charge_e": 0.444, "B3LYP-D4_bond_length_Å": 0.978}, "ωB97M-V_most_negative_donor's_charge_e": -0.55, "ωB97M-V_levels_eV": {"highest filled": -10.83, "lowest empty": 0.26}, "ωB97M-V_dipole_D": 4.28, "ωB97M-V_SMD_solvation_energy_kJ_per_mol": -45.9, "CCSD_T1_diagnostic": 0.0162, "B3LYP-D4_zero_point_energy_kJ_per_mol": 126.8, "symmetry_number": 1, "searched": {"relaxations by the learned potential": 176, "constitutions ranked by DFT": 1, "forms that DFT began to relax": 4}, "its_clusters_with_outer_waters": [{"hydrogen_bonds_given_to_the_outer_waters": 2, "hydrogen_bonds_taken_from_them": 3, "ωB97M-V_charge_on_them_e": 0.19, "ωB97M-V_chemical_potential_less_that_with_no_outer_waters_kJ_per_mol": -1.9}, {"hydrogen_bonds_given_to_the_outer_waters": 2, "hydrogen_bonds_taken_from_them": 2, "ωB97M-V_charge_on_them_e": 0.16, "ωB97M-V_chemical_potential_less_that_with_no_outer_waters_kJ_per_mol": -6.9}, {"hydrogen_bonds_given_to_the_outer_waters": 2, "hydrogen_bonds_taken_from_them": 4, "ωB97M-V_charge_on_them_e": 0.23, "ωB97M-V_chemical_potential_less_that_with_no_outer_waters_kJ_per_mol": -8.8}]}, {"species": "[Sb(C₂O₄)(OH)(H₂O)]", "spin": "singlet", "coordination_number": 4, "shape": "distorted seesaw", "bonds_to_the_centre": [{"donor": "carboxyl O of C₂O₄", "B3LYP-D4_lengths_Å": [2.111, 2.161], "ωB97M-V_bond_orders": [0.51, 0.45]}, {"donor": "OH", "B3LYP-D4_lengths_Å": [1.992], "ωB97M-V_bond_orders": [0.77]}, {"donor": "H₂O", "B3LYP-D4_lengths_Å": [2.412], "ωB97M-V_bond_orders": [0.26]}], "ωB97M-V_charges_e": {"Sb": 1.71, "C₂O₄": -1.37, "OH": -0.5, "H₂O": 0.15}, "most_positive_proton": {"on": "O", "ωB97M-V_charge_e": 0.437, "B3LYP-D4_bond_length_Å": 0.973}, "ωB97M-V_levels_eV": {"highest filled": -10.408, "lowest empty": 0.439}, "ωB97M-V_dipole_D": 19.85, "ωB97M-V_SMD_solvation_energy_kJ_per_mol": -194.6, "CCSD_T1_diagnostic": 0.0174, "B3LYP-D4_zero_point_energy_kJ_per_mol": 166.6, "symmetry_number": 0.5, "searched": {"relaxations by the learned potential": 660, "constitutions ranked by DFT": 51, "forms that DFT began to relax": 12}, "other_forms": [{"form": "[Sb(C₂O₄)(OH)(H₂O)₂]", "spin": "singlet", "shape": "square pyramidal", "donors": {"carboxyl O of C₂O₄": 2, "OH": 1, "H₂O": 2}, "free_energy_above_it_with_no_outer_waters_kJ_per_mol": {"ωB97M-V": 5.6, "PBE0-D3(BJ)": 5.8, "r²SCAN-D4": 3.9, "LC-ωPBE-D3(BJ)": 8.4}}, {"form": "[Sb(C₂O₄)(OH)]", "spin": "singlet", "shape": "trigonal pyramidal", "donors": {"carboxyl O of C₂O₄": 2, "OH": 1}, "free_energy_above_it_with_no_outer_waters_kJ_per_mol": {"ωB97M-V": 9.3, "PBE0-D3(BJ)": 9.3, "r²SCAN-D4": 13.1, "LC-ωPBE-D3(BJ)": 7.4}}], "B3LYP-D4_harmonic_wavenumbers_cm⁻¹": "65 82 98 118 127 186 214 226 229 274 288 352 471 486 535 569 584 600 779 845 897 899 1253 1363 1571 1720 1746 3720 3760 3800", "B3LYP-D4_atoms_Å": "Sb 0.000 0.000 0.000; O 0.516 -2.044 0.101; C -0.452 -2.917 0.184; O -0.286 -4.121 0.260; C -1.887 -2.300 0.181; O -2.868 -3.023 0.252; O -1.909 -1.007 0.104; O -0.314 -0.048 -1.966; O 2.358 -0.058 -0.503; H 2.594 -0.663 -1.229; H 2.698 0.815 -0.769; H 0.334 0.496 -2.446", "forms_compared_with_outer_waters": {"about": "Each is from its own search, and as DFT left it. Their free energies are by ωB97M-V and the learned potential's vibrations, and are unsure by about 10 kJ/mol. ", "forms": [{"form": "[Sb(C₂O₄)(OH)(H₂O)]", "spin": "singlet", "shape": "seesaw", "donors": {"carboxyl O of C₂O₄": 2, "OH": 1, "H₂O": 1}, "free_energy_kJ_per_mol": 0}, {"form": "[Sb(C₂O₄)(OH)(H₂O)₂]", "spin": "singlet", "shape": "square pyramidal", "donors": {"carboxyl O of C₂O₄": 2, "OH": 1, "H₂O": 2}, "free_energy_kJ_per_mol": 13}]}, "its_clusters_with_outer_waters": [{"hydrogen_bonds_given_to_the_outer_waters": 3, "hydrogen_bonds_taken_from_them": 5, "ωB97M-V_charge_on_them_e": 0.02, "B3LYP-D4_bonds_to_the_centre_Å": {"carboxyl O of C₂O₄": [2.125, 2.224], "OH": [1.993], "H₂O": [2.254]}, "ωB97M-V_chemical_potential_less_that_with_no_outer_waters_kJ_per_mol": -9.6}], "the_first_cluster's_B3LYP-D4_atoms_Å": "Sb 0.000 0.000 0.000; O -0.109 -2.113 -0.207; C -1.280 -2.681 -0.248; O -1.462 -3.886 -0.341; C -2.496 -1.711 -0.164; O -3.635 -2.158 -0.165; O -2.173 -0.461 -0.100; O -0.261 0.397 -1.935; O 2.123 -0.537 -0.531; H 2.208 -1.069 -1.388; H 2.615 0.317 -0.716; H 0.587 0.566 -2.431; O 2.323 -3.817 0.057; H 3.081 -3.550 -0.504; H 1.657 -3.112 -0.044; O -4.147 -1.319 -3.387; H -4.165 -0.482 -2.858; H -4.448 -1.062 -4.271; O 0.616 -3.550 -3.583; H 0.575 -4.233 -2.874; H -0.196 -2.999 -3.480; O 0.612 -5.393 -1.480; H -0.179 -5.000 -1.054; H 1.345 -4.980 -0.966; O 2.505 -1.791 -2.815; H 3.300 -2.314 -2.573; H 1.815 -2.457 -3.090; O -0.043 1.322 -5.430; H -0.730 1.648 -4.805; H 0.099 2.049 -6.055; O -1.389 -1.710 -3.372; H -1.046 -0.964 -2.834; H -2.368 -1.610 -3.383; O 3.170 1.785 -1.315; H 2.804 1.633 -2.216; H 4.130 1.844 -1.432; O -3.943 0.961 -1.851; H -3.302 1.448 -2.415; H -3.384 0.571 -1.149; O 1.887 0.813 -3.539; H 2.177 -0.125 -3.545; H 1.316 0.966 -4.329; O -1.830 2.051 -3.366; H -1.665 2.976 -3.125; H -1.264 1.517 -2.750; O 4.538 -3.274 -1.648; H 4.904 -4.075 -2.055; H 5.306 -2.794 -1.299"}], "run_times": ["a search by a learned potential (OrbMol-v2, with a cheap continuum), with single points by B3LYP-D4 in C-PCM water in PySCF, 3 runs (3 to 10 atoms): 18 to 69 s each on 8 vCPUs (AMD EPYC).", "relaxation of the likeliest forms by B3LYP-D4 in C-PCM water, in PySCF, 4 runs (3 to 13 atoms): 17 to 179 s each on 4 vCPUs (AMD EPYC, Intel Xeon).", "a search by a learned potential (OrbMol-v2, with a cheap continuum), with single points and forces by B3LYP-D4 in C-PCM water in PySCF (13 atoms): 109 s on 8 vCPUs (AMD EPYC).", "vibrations by B3LYP-D4 in C-PCM water, in PySCF, 5 runs (3 to 10 atoms): 5 to 181 s each on 4 vCPUs (AMD EPYC).", "def2-TZVPD single points in PySCF, in four functionals in SMD water, and in ωB97M-V also in C-PCM and a vacuum, 14 runs (3 to 15 atoms): 11 to 397 s each on 4 vCPUs (AMD EPYC, Intel Xeon).", "a search for forms with more bound waters by a learned potential (OrbMol-v2, with a cheap continuum), with single points by B3LYP-D4 in C-PCM water in PySCF (13 atoms): 38 s on 8 vCPUs (AMD EPYC).", "a search of outer waters by a learned potential (OrbMol-v2, with a cheap continuum), 9 runs (43 to 51 atoms): 504 to 912 s each on 32 vCPUs (AMD EPYC).", "relaxation with outer waters by B3LYP-D4 in C-PCM water, in PySCF, 9 runs (43 to 51 atoms): 292 to 1,378 s each on 16 vCPUs (AMD EPYC, Intel Xeon).", "def2-TZVPD single points in PySCF, in three functionals in SMD water, 8 runs (43 to 48 atoms): 534 to 1,042 s each on 16 vCPUs (AMD EPYC, Intel Xeon).", "vibrations with outer waters by B3LYP-D4 in C-PCM water, in PySCF, 7 runs (43 to 48 atoms): 1,256 to 1,644 s each on 32 vCPUs (AMD EPYC, Intel Xeon).", "a search by a learned potential (OrbMol-v2, with a cheap continuum), with single points by B3LYP-D4 in C-PCM water in PySCF (15 atoms): 152 s on 16 vCPUs (AMD EPYC).", "relaxation of the likeliest forms by B3LYP-D4 in C-PCM water, in PySCF, 3 runs (15 to 18 atoms): 168 to 300 s each on 8 vCPUs (AMD EPYC, Intel Xeon).", "a search by a learned potential (OrbMol-v2, with a cheap continuum), with single points and forces by B3LYP-D4 in C-PCM water in PySCF, 2 runs (18 atoms): 177 to 274 s each on 16 vCPUs (AMD EPYC, Intel Xeon).", "vibrations by B3LYP-D4 in C-PCM water, in PySCF, 2 runs (12 to 15 atoms): 122 to 183 s each on 16 vCPUs (AMD EPYC).", "def2-TZVPD single points in PySCF, in three functionals in SMD water (51 atoms): 692 s on 32 vCPUs (AMD EPYC)."]}